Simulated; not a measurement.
{"formula": "Zr3Se", "space_group": "P4_2/n", "property": "surface energy and work function", "of": {"face": "(1 0 0)", "termination": "Zr, with Se at 0.09 Å beneath it as cut"}, "method": {"name": "r²SCAN on a slab", "program": "dft", "known_error": "In our r²SCAN tests, work functions were 0.2 eV too low on average and up to 0.7 (37 faces of 16 crystals), and five elements' mean surface energies within 21% of measurement; compounds' are untested."}, "notes": ["The surface stress is rough: in our test on one face of a metal, it went from 0.8 to 1.9 N/m with the mesh and the thickness.", "The cut breaks 29.9 Zr–Zr (3.06 to 3.38 Å) and 16.6 Zr–Se (2.74 to 2.93 Å) bonds per nm², for the two new faces together.", "The slab is bare and stoichiometric. A learned potential (PET-OMat) chose its cut and starting positions, from which r²SCAN relaxed it. A reconstruction may have been missed, and no other thickness was tried."], "values": {"surface_energy_J_per_m2": 1.64, "work_function_eV": 3.26, "tensile_surface_stress_averaged_over_directions_N_per_m": 2.2, "outer_atoms_move_out_from_slab_middle_A": {"Zr": -0.16}}, "structure": {"origin_choice": 2, "cell": {"a": 10.951, "c": 5.499}, "sites": [["Zr", "8g", 0.0356, 0.5673, 0.2335], ["Zr", "8g", 0.1093, 0.2256, 0.035], ["Zr", "8g", 0.147, 0.6643, 0.7039], ["Se", "8g", 0.0437, 0.2129, 0.5399]], "relaxed_in": "r²SCAN", "starting_structure": "a calculated one from the Alexandria database", "slab": {"atoms": 32, "thickness_A": 11.0, "surface_cell": {"a": 5.5, "b": 10.95, "gamma": 90.0}}}, "ground_state": {"method": "r²SCAN", "program": "dft", "energy_above_hull_meV_per_atom": 5, "magnetic_order": "none"}, "notes_on_the_results": {"notes": ["Another cut of this face gives 1.65 J/m²."]}, "run_times": {"this_property": ["The learned potential PET-OMat, first guess at the structure, which DFT may not use (32 atoms): 11 s on 4 vCPUs (AMD EPYC).", "The learned potential PET-OMat, screening and relaxations of candidate slabs, 4 runs: from 60 s (at most 112 atoms, 1 face) to 2.7 min (at most 112 atoms, 12 faces) on 16 vCPUs, summing to 6.7 min.", "r²SCAN relaxation in a fixed cell (64 atoms, 21 k-points, cell with vacuum, 5 steps): 5 s on one H100 GPU.", "r²SCAN relaxation in a fixed cell (64 atoms, 16 k-points, cell with vacuum, 8 steps): 3.7 min on 16 vCPUs (AMD EPYC).", "r²SCAN single point, 3 runs: from 3 s (32 atoms, 300 k-points) to 6 s (64 atoms, 40 k-points, cell with vacuum) on one H100 GPU, summing to 15 s.", "r²SCAN single point, 2 runs (32 atoms): 82 s (360 k-points) and 1.7 min (300 k-points) on 16 vCPUs (AMD EPYC).", "r²SCAN relaxation in a fixed cell, 3 runs (cell with vacuum, 6 steps): from 99 s (32 atoms, 28 k-points) to 5.2 min (64 atoms, 16 k-points) on 16 vCPUs (Intel Xeon), summing to 9.2 min.", "r²SCAN single point, 3 runs (cell with vacuum): from 47 s to 2.1 min (both of those: 32 atoms, 50 k-points) on 16 vCPUs (Intel Xeon), summing to 4.8 min.", "Together these used 7.4 vCPU-hours and 20 s of an H100.", "These runs were for 5 cuts of its faces together."]}}